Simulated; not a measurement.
{"formula": "Al2SnBr8", "space_group": "C2/m", "property": "Mössbauer parameters", "of": {"nucleus": "119Sn"}, "method": {"name": "r²SCAN+rVV10", "program": "dft", "known_error": "In our tests its isomer shifts missed 27 measured ones by 0.12 mm/s on average, and its splittings were typically a quarter off, and too large for tin(II)."}, "notes": ["The parameters are for atoms at rest. Velocities are for the γ ray of 23.87 keV. The splitting has the sign of eQVzz, for the excited level's tabulated quadrupole moment Q of −132 mb (Stone, IAEA, INDC(NDS)-0833, 2021).", "The isomer shift is against CaSnO₃ or SnO₂, from the density at the nucleus by a straight line that is fitted to the measured shifts of 27 sites. How well it ranks similar crystals hasn't been tested.", "Spin–orbit coupling is left out, which can move the gradients at and beside Sn. In our tests it moved some heavy elements' by next to nothing, and Bi's in Bi₂Se₃ by over half.", "The remaining notes are on the crystal's structure and ground state.", "The crystal lies 18 meV per atom above another structure of this formula, one built by analogy with a form of CdAl₂Br₈, in space group Pc.", "The gap of a halide in r²SCAN+rVV10 is typically 25 to 35% too narrow, by our tests."], "values": {"sites": {"Sn": {"isomer_shift_mm_per_s": 4.27, "quadrupole_splitting_mm_per_s": 0.26, "Vzz_1e21_V_per_m2": -3.03, "asymmetry": 0.41, "Vzz_axis": "at 84° to its shortest bond (to Br)"}}}, "structure": {"cell": {"a": 13.936, "b": 8.057, "c": 6.627, "beta": 96.81}, "sites": [["Al", "4i", 0.1855, 0, 0.6359], ["Sn", "2a", 0, 0, 0], ["Br", "4i", 0.1828, 0, 0.2837], ["Br", "4i", 0.3426, 0, 0.7714], ["Br", "8j", 0.0993, 0.2287, 0.7358]], "relaxed_in": "r²SCAN+rVV10", "starting_structure": "a calculated one, made by putting other elements into a structure from the Materials Project or the Crystallography Open Database and relaxing it with the learned potential PET-OMat"}, "ground_state": {"method": "r²SCAN+rVV10", "program": "dft", "energy_above_hull_meV_per_atom": 18, "magnetic_order": "none"}, "notes_on_the_results": {"notes": ["By Löwdin's projections, Sn's valence shell holds 1.97 s and 1.38 p electrons, of which the p orbital along the axis of Vzz holds 0.48 electrons, and the two across it 0.45 each on average. These counts move charge from anions to cations, so they compare only between sites with like neighbours, and to about 0.03 electron. In our tests an imbalance of under 0.2 electron followed the gradient poorly. In a few test crystals an s electron was worth about +3.6 mm/s of shift, and a p electron −0.4."]}, "run_times": {"this_property": ["r²SCAN+rVV10 single point with electric field gradients (11 atoms, 120 k-points): 8 s on 16 vCPUs (AMD EPYC).", "r²SCAN+rVV10 single point (11 atoms, 120 k-points): 10 s on 16 vCPUs (AMD EPYC).", "Together these used 4.8 vCPU-minutes."]}}